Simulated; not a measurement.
{"formula": "SiO2", "space_group": "P3_221", "property": "point defect", "of": {"defect": "interstitial Au"}, "method": {"name": "r²SCAN supercell at one k-point, searched from several starting structures in PBEsol, corrected for its size, and set against HSE06's band edges, with the energies of the states that are stable or nearly so from a larger supercell of 162 atoms", "program": "VASP 6.6.1, with our DFT code for the band edges and the permittivity, our DFT code for the search for higher spins, and pydefect 0.10.1 for the correction", "known_error": "Twenty-nine levels of Ti to Cu, nearly all in tetrahedral semiconductors, were 0.2 eV from measured ones on average, but both in gaps of over 3.5 eV were 0.8 too high; formation energies were 0.5 eV off for Schottky and Frenkel pairs, nearly all in halides, and a like calculation of neutral oxygen vacancies was 0.8 eV off; those tests had no larger supercell and no 4d or 5d guest."}, "notes": ["Charges from +3 to −1 were calculated, in a supercell of 72 atoms whose images lie 9.8 Å apart. There, at one mean-value k-point, away from Γ, VASP relaxed 20 defect structures with PBEsol, and then, with r²SCAN, the best at each charge that the defect held. A relaxation stops, often at its first step in the second functional, once it is predicted to gain under 4 meV more in the first or 8 meV in the second, and that gain is counted. One that runs out of steps may have up to 50 meV left. The size correction (after Kumagai and Oba) uses a static permittivity of 4.4 to 4.6 by axis.", "Where Au has a partly filled d or f shell, its levels are less sure, since r²SCAN misplaces such a shell.", "Spin–orbit coupling is left out, though it is strong in the 5d shell of Au, so any level or spin that involves that shell is less sure.", "The remaining notes are on the crystal's structure and ground state.", "The gap in r²SCAN is typically 20 to 30% too narrow, by our tests."], "caution": "Some of these results are doubtful; see the notes after them.", "structure": {"cell": {"a": 4.923, "c": 5.418}, "sites": [["Si", "3a", 0.4693, 0, "2/3"], ["O", "6c", 0.1448, 0.7315, 0.5483]], "relaxed_in": "r²SCAN", "starting_structure": "a measured one from the Crystallography Open Database"}, "values": {"host_band_gap_eV": 7.78, "stable_charges": [2, 1, -1], "further_charges_may_be_stable": true, "transition_levels": [{"charges": "+2/+1", "above_valence_band_eV": 0.79, "below_conduction_band_eV": 6.98}, {"charges": "+1/-1", "above_valence_band_eV": 4.93, "below_conduction_band_eV": 2.85}], "formation_energy_with_fermi_level_at_valence_band_top_eV": {"+2": -0.48, "+1": 0.32, "0": 5.29, "-1": 10.18}, "formation_energy_with_fermi_level_in_mid_gap_eV": 4.2, "growth_for_these_energies": {"favours_the_defect": "most", "chemical_potentials_from_elements_at_0_K_eV": {"Au": 0.0}, "in_equilibrium_with": ["elemental Au"]}, "unpaired_electrons": {"+2": 1, "+1": 0, "-1": 0}}, "ground_state": {"method": "r²SCAN", "program": "our DFT code", "energy_above_hull_meV_per_atom": 0, "magnetic_order": "none"}, "notes_on_the_results": {"notes": ["Aligned by the mean electrostatic potential, HSE06's valence-band top lies 0.88 eV below r²SCAN's, and its conduction-band bottom 0.30 eV above r²SCAN's, whose gap is 6.60 eV with the supercell's settings. Unless it is said below, a deep level stays put while those edges move, so its depth changes by that edge's shift.", "With r²SCAN, VASP also relaxed the states that are stable or nearly so in a larger supercell, of 162 atoms whose images lie 13.8 Å apart, and corrected them likewise. That changed their energies by +0.05 eV at +2, 0.00 eV at +1, +0.13 eV at 0 and +0.40 eV at −1. The results include those changes, while the structures, the relaxation that follows a capture and any other state's energy are the first cell's. Counting from the valence-band top, the first cell alone gave (+2/+1) at 0.84 eV; (+1/−1) at 4.73 eV. A still larger cell might move (+1/−1) by up to as much again, either way.", "The level (+1/−1) takes more than one electron at once, but there the charge 0 lies 0.05 eV higher, so near that a negative U isn't shown.", "At a charge of +2, with one unpaired electron and 56% of the atoms' spin on one Au, it has 3 O at 2.06 to 2.51 Å. At a charge of +1, it has 2 O at 2.08 Å. At a charge of −1, it has 2 Si at 2.32 to 2.81 Å and 4 O at 2.45 to 2.79 Å, and 2 O atoms have moved 0.9 Å away from it.", "At a charge of +3 it or the atoms near it can rearrange, but the best such structure that was found seems to miss being stable by 0.61 eV (which isn't settled) where it comes nearest: it has 4 O at 2.00 to 2.41 Å.", "Where a closed shell's last filled and first empty orbitals lay close in energy and were at least partly localised, our DFT code relaxed it in r²SCAN both without spin and as a triplet, in the first supercell. For the charge of +3, where they lay 0.29 eV apart, the triplet puts a hole into the valence band, and so isn't counted as a state of the defect; its total energy is 0.30 eV higher than the closed shell's. The spins' order may differ in the larger supercell, where they weren't compared. No state with opposed spins and no net moment was sought.", "No figures are given for its capture of a hole at a charge of −1, since the larger supercell changed the energies of the two charges very unequally, but the atoms' relaxation between them was calculated only in the smaller one.", "This method gives each carrier all of its band edge's move from r²SCAN to HSE06, or none of it, though a carrier may really take a part. Carriers that several atoms near the defect share, or that spread widely only in the larger supercell, are given none, which may leave the calculated state too low at a charge of +3 and +2. So the energy at a charge of +3 turns on that, and isn't settled.", "These numbers aren't settled, and are only for information. With the Fermi level at the valence-band top, the formation energy came out at 0.14 eV at a charge of +3.", "With the Fermi level less than 0.24 eV above the valence-band top its energy is below zero, so it would form until it had pushed the Fermi level back.", "The size correction reaches 2.2 eV in the first supercell, so the energy at a charge of +2 is less sure. The level (+2/+1) lies inside r²SCAN's own valence band, and would leave the gap if it moved with that edge to HSE06's. By this method, the last hole at a charge of +2 is bound hardly more deeply, if at all, than one that traps itself in the perfect crystal, which gains 0.68 eV with its self-interaction avoided. So it may belong or pass to the host, and that charge may not be stable. Each charge's spin was chosen at a k-point that splits degenerate levels, and in PBEsol unless another came close there or a triplet was run as above, so a higher one may be the true one. Only its likeliest places were calculated, so a lower one may have been missed. Only the nearest neighbours are listed, so longer bonds may be left out. HSE06 often makes so wide a gap too narrow, by a few tenths of an eV or, in the widest, by over 2 eV, so levels may lie further from one edge or both than is given, and one just inside the true gap may be missed. The edges' error also passes into the formation energies of charged states, and of those with a shallow or localised carrier."]}, "run_times": {"this_property": ["Our DFT code, r²SCAN single point (9 atoms, 5×5×5 k-mesh): 3 s on 4 vCPUs (AMD EPYC).", "Our DFT code, HSE06 single point with band energies (9 atoms, 4×4×4 k-mesh, bands at 3 k-points): 11 s on 16 vCPUs (AMD EPYC).", "Our DFT code, r²SCAN single point with band energies (9 atoms, 180 k-points, bands at 4 k-points): 4 s on 4 vCPUs (AMD EPYC).", "Our DFT code, r²SCAN DFPT Γ-point phonons, permittivity and Born charges with their ground state (9 atoms, 5×5×5 k-mesh, further k-points of its own for the field's response): 11 s on 16 vCPUs (AMD EPYC).", "pydefect, finite-size charge corrections, 26 runs: 1 to 3 s each on 4 vCPUs, summing to 55 s.", "Our DFT code, r²SCAN relaxation of a supercell's atoms, to compare its spins, 2 runs (73 atoms, 1 k-point): 89 s (2 steps) and 6.2 min (spin-polarised, 5 steps) on 4 vCPUs (Intel Xeon).", "Its runs, timed or not, include those on the perfect crystal, and any on an element, but not those behind its hull of competing phases."]}}